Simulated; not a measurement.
{"formula": "Sr3Pd2P4", "space_group": "C2/m", "property": "Bader charges", "method": {"name": "r²SCAN, with Bader's analysis of the density", "program": "our DFT code", "known_error": "In our tests on over 100 crystals, our DFT code's and VASP's mean charges of an element differed by 0.01 e in the median, and by about 0.3 e at most, in perchlorates, where our DFT code's match a calculation with all the electrons."}, "notes": ["Sites are numbered by element in the order of the structure's list, and are given only where an element's atoms differ by 0.05 e or more.", "A Bader charge is not an oxidation state: in a salt it's usually smaller, and in an alloy it also counts how the atoms share the space.", "Our own script averages the atoms' charges, and gives any maximum of the density on a bond between two like atoms of a non-metal or metalloid to those atoms.", "Electrons between the atoms, as in an electride, count as an atom's unless the density has a maximum there."], "values": {"mean_charges_e": {"Sr": 1.42, "Pd": -0.57, "P": -0.78}, "charges_of_unlike_sites_e": {"P1": -0.82, "P2": -0.74}, "mean_basin_volumes_Å3": {"Sr": 18.2, "Pd": 23.0, "P": 23.3}}, "structure": {"cell": {"a": 11.267, "b": 4.184, "c": 8.284, "beta": 96.72}, "sites": [["Sr", "2a", 0, 0, 0], ["Sr", "4i", 0.3349, 0, 0.3321], ["Pd", "4i", 0.388, 0, 0.7226], ["P", "4i", 0.0532, 0, 0.3922], ["P", "4i", 0.2777, 0, 0.9461]], "relaxed_in": "r²SCAN", "starting_structure": "a calculated one from the Alexandria database"}, "ground_state": {"method": "r²SCAN", "program": "our DFT code", "energy_above_hull_meV_per_atom": 0, "magnetic_order": "none"}, "run_times": {"this_property": ["Our DFT code, r²SCAN single point with Bader charges (9 atoms, 480 k-points): 9 s on 16 vCPUs (AMD EPYC)."]}}